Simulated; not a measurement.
{"material": "Fd-3m LiGa(111) on P6₂22 NbSi₂(0001)", "family": "joints between two conductors", "design": {"substrate": "NbSi2", "film": "LiGa", "fit": 1}, "method": "One abrupt interface between two stoichiometric slabs in vacuum, at 0 K, with the film strained to the substrate. Indices are on the axes of each space group's standard setting. Each crystal was relaxed beforehand in r²SCAN+rVV10 in VASP. The learned potential PET-MAD ranked its faces and endings, and with D3 chose the arrangement, and but for magnetic metals and some other magnets set the film's thinning and inner displacements and each slab's far face, which DFT holds as they are. r²SCAN+rVV10 in our DFT code (PAW, 480 eV, dipole correction) relaxed up to 6 Å on each side of the interface, and the same atoms of each slab alone, for up to three pairs of endings. The values are those of the pair with the highest work of separation less the cost of its two cuts, which is the potential's less what the bare slabs gain in DFT.", "check_against_measurements": {"summary": "The works were compared with published values for 30 pairs. The 6 pairs of solid elements, whose values rest on estimated surface energies, were 0.27 J/m² off (root mean square), but the 24 of a metal on a carbide, nitride or boride, mostly measured as liquid drops and then raised by 28% (the median by which the solid metals' calculated surface energies exceed their liquids' measured surface tensions), were 1.3 J/m² too high on average, and their differences hardly beat predicting none (1.15 against 1.26 J/m²). The work functions of 41 faces, nearly all of elements, were 0.31 eV off, and 0.11 eV too low on average. Works between other compounds, and the distance, are unchecked. About a fifth of the library was added after this comparison: most of its magnets, ordered alloys and semimetals, every crystal of over 24 atoms, and those with Pr, Nd or a noble gas.", "properties": {"work of separation": {"bar": "missed, with an error in a change of 1.18 J/m², against a bar of 0.45 and 1.44 for predicting no change", "least_change_taken_as_resolved": "1.45 J/m²"}, "contact potential": {"bar": "missed, with an error in a change of 0.41 eV, against a bar of 0.30 and 0.82 for predicting no change", "least_change_taken_as_resolved": "0.45 eV"}}}, "warnings": ["Nothing tests how far the two crystals would react in time, or whether this interface could be grown. Other faces, endings or oxygen contents can give very different values."], "substrate": {"formula": "NbSi2", "space_group": "P6_222", "lattice_lengths_A": [4.785, 4.785, 6.576], "face": "(0001)", "cells_in_the_ending": 1, "outer_planes_before_relaxing": "NbSi₂, NbSi₂ at 2.2 Å", "on_the_relaxed_bare_face": "each element's outermost atom lies at a depth of 0.0 Å for Si and 0.1 Å for Nb", "bare_work_function_eV": 4.15}, "film": {"formula": "LiGa", "space_group": "Fd-3m", "lattice_lengths_A": [6.139, 6.139, 6.139], "face": "(111)", "cells_in_the_ending": 1, "outer_planes_before_relaxing": "Li, Ga at 0.9 Å, Ga at 1.8 Å, Li at 2.7 Å", "on_the_relaxed_bare_face": "each element's outermost atom lies at a depth of 0.0 Å for Li and 1.2 Å for Ga", "note": "The lattice lengths are the unstrained crystal's, and the bare levels the strained film's.", "bare_work_function_eV": 2.86}, "fit": "4 cells of LiGa(111) on 3 of NbSi₂(0001), with [1-10] along [1-100], in 59.5 Å² and 118 atoms; the film is strained by −4.5% and −4.5% in the plane and +0.9% along its normal", "values": {"work_of_separation_J_per_m2": 1.36, "shortest_distance_across_A": 2.4, "contact_potential_eV": -1.29}, "standard_errors": {}, "definitions": {"work_of_separation_J_per_m2": "The energy to part the interface into two relaxed slabs, with the film still strained.", "shortest_distance_across_A": "The shortest distance between an atom of the substrate and one of the film.", "contact_potential_eV": "The film's work function less the substrate's, on the bare faces that join."}, "search": ["the learned potential PET-MAD, with D3's dispersion, relaxed 32 placings, and has a work of separation of 1.75 J/m² for this one", "NbSi₂ ends, before relaxing and in one cell of its face, in NbSi₂, NbSi₂ at 2.2 Å", "LiGa ends, before relaxing and in one cell of its face, in Li, Ga at 0.9 Å, Ga at 1.8 Å, Li at 2.7 Å"], "other_endings": [], "bonding": "shortest distance across 2.40 Å (Li–Si, the film's atom first); contacts within 1.17 times their covalent radii and 0.7 Å of both atoms' shortest: Li–Si 13.5 per nm² at 2.40–2.78 Å, Li–Nb 6.7 per nm² at 2.55–2.97 Å, Ga–Si 3.4 per nm² at 2.62–2.64 Å, Ga–Nb 3.4 per nm² at 2.94–3.16 Å", "structure": {"cell_A": [[0.0, 8.287, 0.0], [-7.177, -4.144, 0.0], [0.0, 0.0, 40.32]], "symbols": "Nb Si Si Nb Si Si Nb Si Si Nb Si Si Nb Si Si Nb Si Si Nb Si Si Nb Si Si Nb Si Si Nb Si Si Nb Si Si Nb Si Si Nb Si Si Nb Si Si Nb Si Si Nb Si Si Nb Si Si Nb Si Si Li Ga Ga Li Li Ga Ga Li Li Ga Ga Li Li Ga Ga Li Li Ga Ga Li Li Ga Ga Li Li Ga Ga Li Li Ga Ga Li Li Ga Ga Li Li Ga Ga Li Li Ga Ga Li Li Ga Ga Li Li Ga Ga Li Li Ga Ga Li Li Ga Ga Li Li Ga Ga Li", "substrate_atoms": 54, "positions_from_the_learned_potential_A": [[-4.78, 4.15, 6.98], [-2.34, 2.78, 6.92], [-4.85, 1.37, 6.92], [-3.59, 2.07, 9.12], [-6.04, 3.49, 9.1], [-1.15, 0.66, 9.1], [-1.2, 2.07, 11.28], [-3.54, 3.49, 11.29], [-3.64, 0.66, 11.28], [-4.79, 4.14, 13.48], [-2.4, 2.82, 13.46], [-4.79, 1.31, 13.46], [-3.6, 2.04, 15.63], [-6.04, 3.47, 15.68], [-1.13, 0.68, 15.65], [-1.2, 2.11, 17.8], [-3.53, 3.49, 17.72], [-3.52, 0.62, 17.9], [-7.18, 0.0, 6.98], [-4.73, -1.36, 6.92], [-0.06, 1.37, 6.92], [-5.98, -2.07, 9.12], [-1.25, 3.49, 9.1], [-3.54, 4.8, 9.1], [-3.59, -2.07, 11.28], [-5.93, -0.65, 11.29], [-6.03, 4.8, 11.28], [-7.18, 0.0, 13.47], [-4.78, -1.31, 13.47], [-7.18, -2.82, 13.47], [-5.97, -2.06, 15.64], [-1.26, 3.45, 15.62], [-3.53, 4.83, 15.64], [-3.54, 6.16, 17.83], [-5.97, -0.66, 17.9], [-5.98, 4.82, 17.8], [-2.39, 0.0, 6.98], [-7.12, 2.78, 6.92], [-2.45, 5.51, 6.92], [-1.2, 6.22, 9.12], [-3.65, -0.65, 9.1], [-5.93, 0.66, 9.1], [-5.98, 2.07, 11.28], [-1.14, -0.65, 11.29], [-1.24, 4.8, 11.28], [-2.39, 0.0, 13.47], [-7.16, 2.84, 13.45], [-2.4, 5.45, 13.45], [-1.19, 6.23, 15.59], [-3.65, -0.69, 15.67], [-5.92, 0.68, 15.69], [-6.0, 2.1, 17.88], [-1.23, -0.66, 17.78], [-1.17, 4.77, 17.7], [-0.81, 5.49, 33.4], [-5.6, 1.35, 32.29], [-6.79, 3.42, 31.56], [-0.81, 5.49, 30.6], [-5.6, 1.35, 29.66], [-6.79, 3.42, 28.72], [-0.81, 5.49, 27.85], [-5.59, 1.35, 26.95], [-6.79, 3.42, 26.06], [-0.81, 5.49, 25.16], [-5.58, 1.31, 24.25], [-6.8, 3.45, 23.54], [-0.75, 5.52, 22.48], [-5.52, 1.17, 21.3], [-6.68, 3.22, 21.04], [-4.6, 3.85, 19.83], [-0.81, 1.35, 33.4], [-5.6, -2.8, 32.29], [-6.79, -0.73, 31.56], [-0.81, 1.35, 30.6], [-5.6, -2.8, 29.66], [-6.79, -0.72, 28.72], [-0.81, 1.35, 27.85], [-5.59, -2.8, 26.95], [-6.79, -0.72, 26.06], [-0.81, 1.35, 25.16], [-5.6, -2.77, 24.29], [-6.79, -0.73, 23.17], [-0.85, 1.42, 22.43], [-5.64, -2.81, 21.63], [-6.99, -0.94, 20.38], [-4.45, -0.58, 19.94], [-4.4, 3.42, 33.4], [-2.01, 3.42, 32.29], [-3.2, 5.49, 31.56], [-4.4, 3.42, 30.6], [-2.01, 3.42, 29.66], [-3.2, 5.49, 28.72], [-4.4, 3.42, 27.85], [-2.01, 3.42, 26.95], [-3.2, 5.49, 26.06], [-4.4, 3.42, 25.16], [-2.0, 3.41, 24.24], [-3.19, 5.47, 23.33], [-4.42, 3.36, 22.45], [-2.07, 3.58, 21.47], [-3.29, 5.68, 20.71], [-1.03, 5.83, 19.87], [-4.4, -0.72, 33.4], [-2.01, -0.73, 32.29], [-3.2, 1.35, 31.56], [-4.4, -0.72, 30.6], [-2.01, -0.72, 29.66], [-3.2, 1.35, 28.72], [-4.4, -0.72, 27.85], [-2.01, -0.72, 26.95], [-3.2, 1.35, 26.06], [-4.4, -0.72, 25.16], [-2.03, -0.7, 24.29], [-3.2, 1.34, 23.2], [-4.37, -0.77, 22.55], [-1.99, -0.66, 21.61], [-2.97, 1.51, 20.38], [-0.48, 0.72, 19.83]], "relaxed_positions_A": [[-4.78, 4.15, 6.98], [-2.34, 2.78, 6.92], [-4.85, 1.37, 6.92], [-3.59, 2.07, 9.12], [-6.04, 3.49, 9.1], [-1.15, 0.66, 9.1], [-1.2, 2.07, 11.28], [-3.54, 3.49, 11.29], [-3.64, 0.66, 11.28], [-4.79, 4.14, 13.5], [-2.39, 2.82, 13.48], [-4.79, 1.32, 13.49], [-3.58, 2.04, 15.69], [-6.03, 3.48, 15.74], [-1.11, 0.65, 15.67], [-1.18, 2.11, 17.77], [-3.5, 3.52, 17.81], [-3.38, 0.57, 17.94], [-7.18, 0.0, 6.98], [-4.73, -1.36, 6.92], [-0.06, 1.37, 6.92], [-5.98, -2.07, 9.12], [-1.25, 3.49, 9.1], [-3.54, 4.8, 9.1], [-3.59, -2.07, 11.28], [-5.93, -0.65, 11.29], [-6.03, 4.8, 11.28], [-7.16, 0.01, 13.49], [-4.77, -1.31, 13.49], [-7.18, -2.82, 13.49], [-5.97, -2.06, 15.68], [-1.27, 3.47, 15.65], [-3.52, 4.81, 15.67], [-3.52, 6.17, 17.82], [-6.04, -0.62, 17.94], [-6.0, 4.82, 17.89], [-2.39, 0.0, 6.98], [-7.12, 2.78, 6.92], [-2.45, 5.51, 6.92], [-1.2, 6.22, 9.12], [-3.65, -0.65, 9.1], [-5.93, 0.66, 9.1], [-5.98, 2.07, 11.28], [-1.14, -0.65, 11.29], [-1.24, 4.8, 11.28], [-2.39, -0.0, 13.49], [-7.15, 2.85, 13.47], [-2.41, 5.45, 13.46], [-1.19, 6.22, 15.58], [-3.66, -0.68, 15.69], [-5.9, 0.69, 15.72], [-6.04, 2.1, 17.94], [-1.2, -0.71, 17.8], [-1.17, 4.78, 17.74], [-0.85, 5.51, 33.47], [-5.63, 1.36, 32.35], [-6.83, 3.43, 31.62], [-0.84, 5.5, 30.66], [-5.63, 1.36, 29.72], [-6.83, 3.43, 28.78], [-0.84, 5.5, 27.91], [-5.63, 1.36, 27.01], [-6.83, 3.43, 26.12], [-0.85, 5.5, 25.22], [-5.6, 1.34, 24.33], [-6.81, 3.47, 23.63], [-0.81, 5.53, 22.55], [-5.63, 1.19, 21.22], [-6.75, 3.29, 21.14], [-4.69, 3.85, 19.87], [-0.85, 1.36, 33.47], [-5.63, -2.78, 32.35], [-6.83, -0.71, 31.62], [-0.84, 1.36, 30.66], [-5.63, -2.78, 29.72], [-6.83, -0.71, 28.78], [-0.84, 1.36, 27.91], [-5.63, -2.78, 27.01], [-6.83, -0.71, 26.12], [-0.85, 1.36, 25.22], [-5.63, -2.73, 24.37], [-6.84, -0.72, 23.26], [-0.9, 1.41, 22.45], [-5.67, -2.81, 21.7], [-6.98, -0.93, 20.4], [-4.47, -0.56, 19.91], [-4.44, 3.43, 33.47], [-2.04, 3.43, 32.35], [-3.24, 5.5, 31.62], [-4.43, 3.43, 30.66], [-2.04, 3.43, 29.72], [-3.24, 5.5, 28.78], [-4.43, 3.43, 27.91], [-2.04, 3.43, 27.01], [-3.24, 5.5, 26.12], [-4.43, 3.43, 25.22], [-2.02, 3.45, 24.32], [-3.25, 5.5, 23.38], [-4.45, 3.33, 22.48], [-2.1, 3.58, 21.4], [-3.34, 5.69, 20.72], [-1.02, 5.82, 19.94], [-4.44, -0.71, 33.47], [-2.04, -0.71, 32.35], [-3.24, 1.36, 31.62], [-4.43, -0.71, 30.66], [-2.04, -0.71, 29.72], [-3.24, 1.36, 28.78], [-4.43, -0.71, 27.91], [-2.04, -0.71, 27.01], [-3.24, 1.36, 26.12], [-4.43, -0.71, 25.22], [-2.04, -0.67, 24.35], [-3.22, 1.37, 23.27], [-4.45, -0.71, 22.55], [-2.08, -0.66, 21.62], [-3.1, 1.57, 20.34], [-0.55, 0.7, 19.8]], "largest_force_eV_per_A": 0.059}, "run_times": ["structure search with the learned potential PET-MAD and D3 (118 atoms): 154 s on 16 vCPUs (AMD EPYC).", "r²SCAN+rVV10 relaxation of a slab in our DFT code, 3 runs (54 to 118 atoms): 52 to 163 s each on 16 vCPUs (AMD EPYC, Intel Xeon).", "r²SCAN+rVV10 single point of a slab in our DFT code, 3 runs (54 to 118 atoms): 37 to 300 s each on 16 vCPUs (AMD EPYC, Intel Xeon)."]}